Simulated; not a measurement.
{"material": "AlN with B on 8.33% of the cation sites, with the dopants in quasi-random arrangement 4, stress-free", "series": ["AlN with 4 B on cation sites, in a cell of 48 formula units, stress-free: the dopants' arrangement changes", "AlN with 4 X on cation sites, in a cell of 48 formula units, with the dopants in quasi-random arrangement 4, stress-free: the element X changes", "AlN with n B on cation sites, in a cell of 48 formula units, with the dopants in quasi-random arrangement 4, stress-free: the number n changes"], "method": "Plane-wave PAW DFT in our DFT code, with static nuclei, in a neutral periodic cell of 48 formula units, Al44B4N48. Structures were searched with the learned potential PET-MAD, which also proposed the steps, and relaxed on r²SCAN+rVV10's forces at the k-point (¼, ¼, ¼). Values in r²SCAN, PBEsol and LDA are each relaxed again in that functional, on its own lattice, and HSE06's are single points on the r²SCAN+rVV10 structures. Energies, gaps and charges are taken on four k-points that include Γ, after a search for lower electronic states, which also tries spin in the main method, and in the others if the gap is narrow. A gap is between the last filled and the first empty level there, a defect's included. The smooth cutoff is centred at 570 eV, or 510 eV in HSE06. The cell's size and c/a are free, and it keeps its hexagonal or cubic shape. The cations are in one fixed quasi-random arrangement. Coordinations are Hoppe's effective ones, with their weighted bond lengths. The layered structure is the wurtzite's own cell, relaxed with each column's mean buckling held at zero, so it needn't be a minimum. Rock salt and zinc blende have a quasi-random arrangement of their own. Two cells' levels are lined up by the mean electrostatic potential at their N atoms. There is no vibrational, surface or interface energy.", "known_errors": ["The checks against measurements give mean differences, for r²SCAN+rVV10 unless another method is named. Our marks were set beforehand. A value's is in brackets, and changes between compositions or stresses have to be within 50% of their size, with 80% going the right way.", "The lattice constant a, against AlScN and GaScN films: 0.8% off on 13 values (mark 1%); the changes are 31% off; 9 of 9 go the right way. This met our marks.", "The ratio c/a, against AlScN, AlBN, GaScN and ZnMgO films: 0.9% off on 20 values (mark 1.5%); the changes are 33% off; 12 of 12 go the right way. This met our marks.", "The HSE06 gap, against AlScN, AlBN, AlYN and ZnMgO films: 12% off on 13 values (mark 10%); the changes are 39% off; 7 of 8 go the right way. This missed our marks.", "The dopant's share past which rock salt is lower than wurtzite, against where it first appears in films: 33% off on 4 values (mark 25%). This missed our marks. It's 49% against 35 to 40% in AlScN, 37% against 58% in ZnMgO, and 19% against 30% in AlCrN.", "Other dopants weren't checked, nor the effects of vacancies or strain.", "VASP's r²SCAN+rVV10 differs by 1% on 7 energies (of 339 meV per formula unit on average).", "In undoped crystals, on 33 energies (of 350 meV per formula unit on average), the differences from the RPA are 3% for r²SCAN+rVV10, 5% for r²SCAN, 9% for PBEsol, 6% for LDA and 4% for HSE06.", "A doped cell's stress-free phases are searched twice, the second time harder. So a lower form may remain.", "Another quasi-random arrangement of the dopants changed 36 energies between phases by 5% on average, and 27 meV per formula unit at most."], "energy_over_the_wurtzite_phase_meV_per_formula_unit": {"layered hexagonal (held flat)": {"r²SCAN+rVV10": 278.9, "r²SCAN": 285.8, "PBEsol": 250.6, "LDA": 252.8, "HSE06": 278.9, "methods_agree_on_the_sign": "yes"}, "rock salt": {"r²SCAN+rVV10": 365.8, "r²SCAN": 399.2, "PBEsol": 287.0, "LDA": 279.6, "HSE06": 358.9, "methods_agree_on_the_sign": "yes"}, "zinc blende": {"r²SCAN+rVV10": 44.1, "r²SCAN": 44.5, "PBEsol": 41.3, "LDA": 41.6, "HSE06": 48.3, "methods_agree_on_the_sign": "yes"}}, "lowest_of_these": {"r²SCAN+rVV10": "wurtzite", "r²SCAN": "wurtzite", "PBEsol": "wurtzite", "LDA": "wurtzite", "HSE06": "wurtzite"}, "changes": {"from": "AlN with B on 8.33% of the cation sites, stress-free", "the wurtzite phase's own energy, in meV per formula unit": {"r²SCAN+rVV10": 2.8, "r²SCAN": 2.8, "PBEsol": 3.3, "LDA": 3.4, "HSE06": 3.2, "methods_agree_on_the_sign": "yes"}, "the layered hexagonal (held flat) phase's energy over the wurtzite phase's, in meV per formula unit": {"r²SCAN+rVV10": 7.6, "r²SCAN": 7.6, "PBEsol": 6.8, "LDA": 6.7, "HSE06": 7.6, "methods_agree_on_the_sign": "yes"}, "the rock salt phase's energy over the wurtzite phase's, in meV per formula unit": {"r²SCAN+rVV10": -11.9, "r²SCAN": -11.4, "PBEsol": -12.3, "LDA": -13.0, "HSE06": -12.6, "methods_agree_on_the_sign": "yes"}, "the zinc blende phase's energy over the wurtzite phase's, in meV per formula unit": {"r²SCAN+rVV10": 0.0, "r²SCAN": 0.1, "PBEsol": -0.3, "LDA": -0.4, "HSE06": -0.2, "methods_agree_on_the_sign": "too close to tell"}, "the wurtzite phase's gap, in eV": {"r²SCAN+rVV10": 0.01, "r²SCAN": 0.01, "PBEsol": 0.02, "LDA": 0.02, "HSE06": 0.01, "methods_agree_on_the_sign": "too close to tell"}, "the wurtzite phase's last filled and first empty levels, in eV": {"HSE06": [-0.01, 0.01]}}, "phases": {"wurtzite": {"search": "PET-MAD relaxed 51 starts, of which 51 kept this phase, and r²SCAN+rVV10 refined 2.", "r²SCAN+rVV10": {"a_A": 3.061, "c_A": 4.907, "c_over_a": 1.603, "mean_u": 0.3813, "least_and_most_buckling_of_a_column_A": [0.53, 0.72], "volume_per_cation_site_A3": 19.92, "by_element": {"Al": {"coordination": 4.0, "bond_A": 1.882, "bader_charge_e": 2.5}, "B": {"coordination": 3.9, "bond_A": 1.663, "bader_charge_e": 2.18}, "N": {"coordination": 3.8, "bond_A": 1.852, "bader_charge_e": -2.47}}}, "r²SCAN": {"a_A": 3.065, "c_A": 4.913}, "PBEsol": {"a_A": 3.069, "c_A": 4.916}, "LDA": {"a_A": 3.046, "c_A": 4.878}, "gap_eV": {"r²SCAN+rVV10": 4.95, "r²SCAN": 4.96, "PBEsol": 4.18, "LDA": 4.47, "HSE06": 5.7}}, "layered hexagonal (held flat)": {"r²SCAN+rVV10": {"a_A": 3.202, "c_A": 4.287, "c_over_a": 1.339, "mean_u": 0.5, "least_and_most_buckling_of_a_column_A": [0.0, 0.0], "volume_per_cation_site_A3": 19.03, "by_element": {"Al": {"coordination": 4.3, "bond_A": 1.918, "bader_charge_e": 2.52}, "B": {"coordination": 2.9, "bond_A": 1.562, "bader_charge_e": 2.24}, "N": {"coordination": 3.7, "bond_A": 1.847, "bader_charge_e": -2.5}}}, "r²SCAN": {"a_A": 3.203, "c_A": 4.303}, "PBEsol": {"a_A": 3.215, "c_A": 4.281}, "LDA": {"a_A": 3.193, "c_A": 4.231}, "gap_eV": {"r²SCAN+rVV10": 3.61, "r²SCAN": 3.64, "PBEsol": 2.94, "LDA": 3.12, "HSE06": 4.34}, "last_filled_and_first_empty_levels'_shifts_from_the_wurtzite_phase_eV": {"HSE06": [1.34, -0.03]}}, "rock salt": {"search": "PET-MAD relaxed 67 starts, of which 67 kept this phase, and r²SCAN+rVV10 refined 7.", "r²SCAN+rVV10": {"a_A": 4.038, "volume_per_cation_site_A3": 16.47, "by_element": {"Al": {"coordination": 5.8, "bond_A": 2.011, "bader_charge_e": 2.54}, "B": {"coordination": 3.0, "bond_A": 1.497, "bader_charge_e": 2.26}, "N": {"coordination": 4.7, "bond_A": 1.889, "bader_charge_e": -2.52}}}, "r²SCAN": {"a_A": 4.044}, "PBEsol": {"a_A": 4.048}, "LDA": {"a_A": 4.013}, "gap_eV": {"r²SCAN+rVV10": 3.91, "r²SCAN": 3.96, "PBEsol": 3.19, "LDA": 3.18, "HSE06": 4.66}, "last_filled_and_first_empty_levels'_shifts_from_the_wurtzite_phase_eV": {"HSE06": [0.83, -0.21]}}, "zinc blende": {"search": "PET-MAD relaxed 51 starts, of which 51 kept this phase, and r²SCAN+rVV10 refined 2.", "r²SCAN+rVV10": {"a_A": 4.306, "volume_per_cation_site_A3": 19.96, "by_element": {"Al": {"coordination": 4.0, "bond_A": 1.883, "bader_charge_e": 2.49}, "B": {"coordination": 3.9, "bond_A": 1.668, "bader_charge_e": 2.17}, "N": {"coordination": 3.8, "bond_A": 1.854, "bader_charge_e": -2.46}}}, "r²SCAN": {"a_A": 4.311}, "PBEsol": {"a_A": 4.315}, "LDA": {"a_A": 4.282}, "gap_eV": {"r²SCAN+rVV10": 3.75, "r²SCAN": 3.79, "PBEsol": 3.04, "LDA": 3.1, "HSE06": 4.41}, "last_filled_and_first_empty_levels'_shifts_from_the_wurtzite_phase_eV": {"HSE06": [-0.14, -1.44]}}}, "r²SCAN+rVV10_structure_of_the_wurtzite_phase": {"cell_A": [[9.184, 0.0, 0.0], [0.0, 10.605, 0.0], [0.0, 0.0, 9.814]], "fractional_positions": {"Al": "0.0007 0.0011 0.0005; 0.1762 0.2548 0.0014; 0.0000 0.1666 0.2506; 0.1694 0.4176 0.2455; 0.9968 0.0008 0.5004; 0.1689 0.2513 0.5004; 0.0012 0.1674 0.7514; 0.1718 0.4194 0.7547; 0.0034 0.5019 0.0014; 0.1708 0.7452 0.9999; 0.9991 0.6676 0.2508; 0.1716 0.9151 0.2504; 0.9993 0.4994 0.5000; 0.1687 0.7490 0.5011; 0.9998 0.6673 0.7503; 0.1695 0.9173 0.7501; 0.3425 0.0001 0.0052; 0.3385 0.1637 0.2455; 0.4985 0.4151 0.2373; 0.3400 0.0011 0.4935; 0.5014 0.2457 0.4988; 0.3378 0.1676 0.7541; 0.4963 0.4137 0.7587; 0.4998 0.7496 0.0043; 0.3363 0.6701 0.2449; 0.3370 0.4991 0.4979; 0.5031 0.7548 0.4934; 0.3366 0.6623 0.7536; 0.5007 0.9167 0.7420; 0.6564 0.0025 0.0020; 0.8270 0.2501 0.0006; 0.6594 0.1598 0.2484; 0.8305 0.4155 0.2506; 0.8301 0.2432 0.5007; 0.6611 0.1658 0.7481; 0.8327 0.4156 0.7506; 0.6608 0.4972 0.0002; 0.8314 0.7535 0.9994; 0.6656 0.6714 0.2505; 0.8241 0.9188 0.2537; 0.6639 0.4976 0.4998; 0.8286 0.7543 0.5012; 0.6647 0.6664 0.7499; 0.8289 0.9200 0.7439", "B": "0.4943 0.2505 0.0055; 0.3328 0.4960 0.0069; 0.5063 0.9194 0.2545; 0.6656 0.0011 0.4957", "N": "0.9987 0.9985 0.1932; 0.1689 0.2479 0.1912; 0.0014 0.1674 0.4421; 0.1683 0.4185 0.4378; 0.0008 0.0000 0.6921; 0.1693 0.2514 0.6949; 0.0030 0.1707 0.9433; 0.1857 0.4272 0.9496; 0.9986 0.4993 0.1924; 0.1665 0.7493 0.1902; 0.9975 0.6694 0.4430; 0.1670 0.9164 0.4418; 0.0014 0.4989 0.6931; 0.1699 0.7487 0.6941; 0.9992 0.6691 0.9414; 0.1723 0.9175 0.9439; 0.3539 0.9898 0.2000; 0.5000 0.2487 0.1706; 0.3343 0.1678 0.4364; 0.5006 0.4118 0.4315; 0.3343 0.0021 0.6871; 0.4992 0.2515 0.6880; 0.3521 0.1736 0.9500; 0.4837 0.4067 0.9544; 0.3342 0.5024 0.1713; 0.5015 0.7703 0.1990; 0.3358 0.6667 0.4366; 0.5178 0.9254 0.4283; 0.3363 0.4989 0.6882; 0.4988 0.7498 0.6865; 0.3386 0.6456 0.9494; 0.4995 0.9132 0.9329; 0.6465 0.9903 0.1935; 0.8284 0.2460 0.1927; 0.6647 0.1477 0.4431; 0.8312 0.4125 0.4428; 0.6632 0.0008 0.6670; 0.8315 0.2475 0.6932; 0.6452 0.1761 0.9454; 0.8339 0.4171 0.9423; 0.6657 0.5035 0.1904; 0.8333 0.7530 0.1916; 0.6672 0.6651 0.4411; 0.8143 0.9272 0.4473; 0.6633 0.4979 0.6938; 0.8321 0.7508 0.6922; 0.6650 0.6657 0.9422; 0.8277 0.9240 0.9384"}}, "run_times": ["one phase's search with PET-MAD, and its r²SCAN+rVV10 relaxations in our DFT code, 6 runs (96 atoms): 137 to 510 s each on 8 vCPUs (AMD EPYC, Intel Xeon).", "one route's r²SCAN+rVV10 relaxations and elastic bands in our DFT code, with starts and steps from PET-MAD (96 atoms): 850 s on 8 vCPUs (Intel Xeon).", "r²SCAN+rVV10 single points in our DFT code, with a search for lower electronic states and Bader charges (96 atoms): 463 s on 8 vCPUs (Intel Xeon).", "the phases, bands and saddle relaxed again in r²SCAN, in our DFT code, with steps from PET-MAD (96 atoms): 472 s on 8 vCPUs (Intel Xeon).", "r²SCAN single points in our DFT code, with a search for lower electronic states (96 atoms): 164 s on 8 vCPUs (Intel Xeon).", "the phases, bands and saddle relaxed again in PBEsol, in our DFT code, with steps from PET-MAD (96 atoms): 727 s on 8 vCPUs (Intel Xeon).", "PBEsol single points in our DFT code, with a search for lower electronic states (96 atoms): 69 s on 8 vCPUs (AMD EPYC).", "the phases, bands and saddle relaxed again in LDA, in our DFT code, with steps from PET-MAD (96 atoms): 316 s on 8 vCPUs (Intel Xeon).", "LDA single points in our DFT code, with a search for lower electronic states (96 atoms): 43 s on 8 vCPUs (AMD EPYC).", "HSE06 single points in our DFT code, with a search for lower electronic states (96 atoms): 801 s on 16 vCPUs (AMD EPYC)."]}